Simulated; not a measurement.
{"formula": "CsRbSiTe3", "space_group": "C2/m", "property": "orbital make-up of the electronic states", "method": {"name": "r²SCAN+rVV10, with Löwdin's projections of the states", "program": "our DFT code", "known_error": "In our tests on 61 crystals, our DFT code and VASP agreed within 0.05 eV on a centre and 1 point on a share nine times in ten, but another choice of orbitals often changes a share by 10 to 60% of itself, and typically moves a centre by 0.1 eV, or by 0.3 for an early metal's d and 0.7 for a metal's p."}, "notes": ["Our DFT code projects the states on free atoms' orbitals, made orthogonal by Löwdin's method, and our own script averages over energy, so counts and shares are approximate.", "A shell's centre is the mean energy of the middle 80% of its filled states, over all its element's atoms, and its marks are the means around their 10% and 90% points. Its count includes its share of the bonds, so a formally empty shell has one too.", "Energies are from the valence-band top, and states are counted down to −17 eV. A shell may have gaps between its marks, so its centre is a mean and needn't be a level. Weight in a distant band can pull a mark far out, and the centre too.", "The shares of the highest filled and the lowest empty state are means over any states that are degenerate with them. Those within 0.3 eV can differ, since a flatter band nearby can outweigh that state.", "The empty d shell of Cs isn't projected on, so the other atoms' shares take in part of that weight.", "These states are calculated without spin–orbit coupling, which would split Cs 5p, Rb 4p and Te 5p.", "The remaining notes are on the crystal's structure and ground state.", "Without spin–orbit coupling, a narrow gap in r²SCAN+rVV10 of a compound of Sb, Te, Hg or Tl can be too wide as well as too narrow."], "caution": "Some of these results are doubtful; see the notes after them.", "structure": {"cell": {"a": 14.75, "b": 7.671, "c": 10.776, "beta": 124.48}, "sites": [["Cs", "4i", 0.2, 0, 0.8264], ["Rb", "4i", 0.4115, 0, 0.6329], ["Si", "4i", 0.1196, 0, 0.187], ["Te", "4g", 0, 0.2462, 0], ["Te", "4i", 0.1112, 0, 0.4082], ["Te", "4i", 0.305, 0, 0.2392]], "relaxed_in": "r²SCAN+rVV10", "starting_structure": "a calculated one from the Open Quantum Materials Database"}, "values": {"filled_shells": {"Cs 5p": {"electrons_per_atom": 6.0, "centre_eV": -8.24, "lower_mark_eV": -8.3, "upper_mark_eV": -8.2}, "Rb 4p": {"electrons_per_atom": 6.0, "centre_eV": -10.94, "lower_mark_eV": -11.2, "upper_mark_eV": -10.6}, "Si 3p": {"electrons_per_atom": 2.5, "centre_eV": null, "lower_mark_eV": null, "upper_mark_eV": -2.3}, "Te 5s": {"electrons_per_atom": 1.8, "centre_eV": -10.11, "lower_mark_eV": -11.9, "upper_mark_eV": -5.8}, "Te 5p": {"electrons_per_atom": 4.7, "centre_eV": -1.44, "lower_mark_eV": -4.4, "upper_mark_eV": -0.3}}, "shares_within_0.3_eV_of_the_valence_band_top_percent": {"Te 5p": 97, "the rest": 3}, "shares_within_0.3_eV_of_the_conduction_band_bottom_percent": {"Te 5p": 43, "Si 3p": 14, "the rest": 42}, "shares_of_the_highest_filled_state_percent": {"Te 5p": 99, "the rest": 1}, "shares_of_the_lowest_empty_state_percent": {"Te 5p": 38, "Si 3p": 14, "the rest": 48}}, "ground_state": {"method": "r²SCAN+rVV10", "program": "our DFT code", "energy_above_hull_meV_per_atom": 6, "magnetic_order": "none"}, "notes_on_the_results": {"notes": ["Part of Si 3p lies far down, among the s bands, which pull its lower mark down to −10.6 eV, and can pull its centre too, which comes out at −4.60 eV, so neither is given as a value.", "The highest energy at which Cs 5p holds most of the states is −8.09 eV, and the next band begins 1.30 eV above that. The highest energy at which Rb 4p holds most of the states is −10.74 eV, with no empty range between that and the next filled states.", "The rest of the states lies in shells that aren't named, such as most elements' outer s, or in no orbital, as between the atoms. At the conduction-band bottom it is so large that the named shells are a poor description. Most metals' empty p shells aren't projected on, so their neighbours' counts and shares take in part of that weight."]}, "run_times": {"this_property": ["Our DFT code, r²SCAN+rVV10 single point with density of states (12 atoms, 4×4×4 k-mesh, 9×9×9 k-mesh for the density of states): 36 s on 16 vCPUs (AMD EPYC)."]}}